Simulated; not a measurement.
{"material": "ScPt2Sn", "space_group": "Fm-3m (225)", "method": "Plane-wave PAW DFT in our DFT code, on a perfect, fully ordered crystal, which may really be disordered, or stable only at another pressure or temperature. The main method, r²SCAN, relaxed it at 0 K within its space group, and searched its primitive cell for a lower electronic or magnetic state. Its Fermi surface is in r²SCAN, PBEsol, LAK (the meta-GGA of Lebeda, Aschebrock and Kümmel), HSE06 and r²SCAN with spin–orbit coupling, all from that structure and any moments, with no further search. Spin–orbit coupling is left out unless it's named. The interpolated bands were cut into sheets at a row of energies, for a thermal mean at 295 K, and Chambers's formula was summed over the electrons' semiclassical orbits on them, without magnetic breakdown. Except in any section on phonons, the scattering isn't calculated. Every state is assumed to have either the same mean free path λ or the same relaxation time, whose size then cancels from the weak-field Hall coefficient.", "definitions": "The Hall tensor R is that of E = (R B) × J, and is negative for electrons. Its mean is a third of its trace. The Hall density is 1/|eR|, from that mean, and counts the carriers only for a single round pocket. ρλ is the resistivity times an equal path, and its mean is that of the mean conductivity. The Hall mobility is the size of the mean R over the mean resistivity, so in an anisotropic metal it mixes directions. It's left out where the anisotropy is extreme, or puts it above the mobility for every choice of axes. The ballistic conductance is per area of the named plane. x lies along a, y in the plane of a and b, and z at right angles to both.", "tests": "Our tests, as shares of a Hall tensor's largest component (or of 0.5e-10 m³/C, if that is more), for assumed scattering: in the main method, finer meshes and sheets moved about 4,000 metals' tensors at 0 K by a median 0.3%, about one in 100 by over 10%, and the worst by 56%. Our own sum over the triangles stands in for the orbits where the usual sheets failed, where ρλ differs over tenfold between directions, or where the tensors at 0 and 295 K lie very far apart. In PBEsol, VASP with BoltzTraP2 repeated 131 cells of up to 8 atoms within a median 2.5% for equal paths and 5% for equal times, though a tenth were over about 20% off, and the worst 73%. The finer settings moved the mean transverse magnetoresistance at 100 T nm by a median 0.3% of itself and up to 20%, where it's over 0.001%. HSE06's k-mesh is twice as coarse as the others', and neither it nor the phonons' meshes were tested.", "lab_check": "Our Hall coefficients missed their lab check, which was fixed beforehand for equal paths. In 15 nonmagnetic compounds at room temperature, two of them silicides and none an aluminide, the main method's differed from the measured ones by a median 59%, with one sign wrong, and 5 of 14 elements' signs were wrong too. For equal times the compounds' differed by 57%, with no sign wrong. With the phonons' own scattering they differed by 39%, with no sign wrong, in the 14 that gave a value. Most of the measurements are of films or were read off figures, and three doubtful ones were left out. Other studies of three of our worst misses, which we looked for only afterwards, differ from those used by up to tenfold and lie nearer to ours, so these figures may overstate our errors up to twofold.", "series": ["Crystals in Fm-3m with 1 Sc, 1 Sn and 2 X in the primitive cell: Hall coefficients"], "doubts": ["Some of these results are doubtful; see the notes after them."], "with_the_phonons'_scattering": {"method": "The linearised Boltzmann equation was solved at 295 K, at each functional's own 0 K lattice and without spin–orbit coupling, with harmonic phonons and their couplings from density-functional perturbation theory. It leaves out thermal expansion, anharmonicity, defects and all other scattering. The mean free path is ρλ over the resistivity, averaged over three axes.", "no_result": {"r²SCAN": "Its harmonic phonons have imaginary modes, of up to 5.9i meV, beside which the scattering has no converged value.", "PBEsol": "Its harmonic phonons have imaginary modes, of up to 6i meV, beside which the scattering has no converged value.", "RPBE": "Its harmonic phonons have imaginary modes, of up to 5i meV, beside which the scattering has no converged value."}}, "Hall_coefficient_at_295_K_for_assumed_scattering_1e-10_m3_C": {"r²SCAN": {"equal_mean_free_paths": 0.129, "equal_relaxation_times": 0.9}, "PBEsol": {"equal_mean_free_paths": 0.091, "equal_relaxation_times": 0.982}, "LAK": {"equal_mean_free_paths": 0.201, "equal_relaxation_times": 0.752}, "HSE06": {"equal_mean_free_paths": 0.427, "equal_relaxation_times": 1.68}, "r²SCAN with spin–orbit coupling": {"equal_mean_free_paths": 0.067, "equal_relaxation_times": 0.776}}, "its_mean_for_equal_paths": {"sign": "All 5 methods with a value have it positive, though they share that assumption.", "range_across_methods_1e-10_m3_C": 0.36, "as_percent_of_their_mean_size": 200.0}, "from_that_mean": {"r²SCAN": {"sign": "as of holes", "Hall_density_1e22_per_cm3": 48.2, "Hall_density_per_atom": 8.54, "Hall_mobility_for_each_nm_of_path_cm2_V_s": 0.127}, "PBEsol": {"sign": "as of holes", "Hall_density_1e22_per_cm3": 68.6, "Hall_density_per_atom": 12.2, "Hall_mobility_for_each_nm_of_path_cm2_V_s": 0.0895}, "LAK": {"sign": "as of holes", "Hall_density_1e22_per_cm3": 31.1, "Hall_density_per_atom": 5.51, "Hall_mobility_for_each_nm_of_path_cm2_V_s": 0.197}, "HSE06": {"sign": "as of holes", "Hall_density_1e22_per_cm3": 14.6, "Hall_density_per_atom": 2.59, "Hall_mobility_for_each_nm_of_path_cm2_V_s": 0.385}, "r²SCAN with spin–orbit coupling": {"sign": "as of holes", "Hall_density_1e22_per_cm3": 93.5, "Hall_density_per_atom": 16.6, "Hall_mobility_for_each_nm_of_path_cm2_V_s": 0.0624}}, "by_band_in_r²SCAN_for_equal_paths": {"about": "The bands near the Fermi level, upwards in energy, but for those with next to no part. Two that a screw axis sticks together on a face of the zone count as one.", "bands": [{"percent_of_the_conductivity": 25.0, "part_of_the_mean_Hall_coefficient_1e-10_m3_C": 2.04}, {"percent_of_the_conductivity": 57.6, "part_of_the_mean_Hall_coefficient_1e-10_m3_C": -0.716}, {"percent_of_the_conductivity": 17.4, "part_of_the_mean_Hall_coefficient_1e-10_m3_C": -1.2}]}, "magnetoresistance": {"about": "The rise of the resistivity in a field, in % and to no finer than 0.001, for equal paths. It depends only on the field times the path. A mean is over fields and currents along x, y and z. These values have no lab check.", "transverse_mean": {"r²SCAN": {"100 T nm": 1.6, "1000 T nm": 46.0}, "PBEsol": {"100 T nm": 1.6, "1000 T nm": 46.0}, "LAK": {"100 T nm": 1.5, "1000 T nm": 45.0}, "HSE06": {"100 T nm": 1.7, "1000 T nm": 45.0}, "r²SCAN with spin–orbit coupling": {"100 T nm": 1.3, "1000 T nm": 44.0}}, "longitudinal_mean": {"r²SCAN": {"100 T nm": 0.9, "1000 T nm": 19.0}, "PBEsol": {"100 T nm": 0.93, "1000 T nm": 20.0}, "LAK": {"100 T nm": 0.84, "1000 T nm": 18.0}, "HSE06": {"100 T nm": 0.9, "1000 T nm": 19.0}, "r²SCAN with spin–orbit coupling": {"100 T nm": 0.61, "1000 T nm": 16.0}}}, "Fermi_surface": {"r²SCAN": {"rho_lambda_1e-16_ohm_m2": 10.2, "mean_speed_1e5_m_s": 7.27, "ballistic_conductance_1e15_S_m2": {"(001)": 0.706, "(110)": 0.739, "(111)": 0.761}}, "PBEsol": {"rho_lambda_1e-16_ohm_m2": 10.2, "mean_speed_1e5_m_s": 6.81, "ballistic_conductance_1e15_S_m2": {"(001)": 0.71, "(110)": 0.741, "(111)": 0.764}}, "LAK": {"rho_lambda_1e-16_ohm_m2": 10.2, "mean_speed_1e5_m_s": 7.42, "ballistic_conductance_1e15_S_m2": {"(001)": 0.705, "(110)": 0.743, "(111)": 0.766}}, "HSE06": {"rho_lambda_1e-16_ohm_m2": 11.1, "mean_speed_1e5_m_s": 8.17, "ballistic_conductance_1e15_S_m2": {"(001)": 0.647, "(110)": 0.683, "(111)": 0.698}}, "r²SCAN with spin–orbit coupling": {"rho_lambda_1e-16_ohm_m2": 10.7, "mean_speed_1e5_m_s": 6.81, "ballistic_conductance_1e15_S_m2": {"(001)": 0.67, "(110)": 0.706, "(111)": 0.726}}}, "at_0_K": {"Hall_coefficient_1e-10_m3_C": {"r²SCAN": {"equal_mean_free_paths": 0.112, "equal_relaxation_times": 0.872}}, "largest_change_of_a_component_with_finer_meshes_and_sheets_in_r²SCAN": {"equal_mean_free_paths": {"1e-10_m3_C": 0.0, "percent_of_the_largest_component": 0.4}, "equal_relaxation_times": {"1e-10_m3_C": 0.001, "percent_of_the_largest_component": 0.1}}}, "copper_calculated_likewise": {"Hall_coefficient_at_295_K_1e-10_m3_C": {"with_the_phonons'_scattering": {"r²SCAN": -0.399, "PBEsol": -0.389, "RPBE": -0.477}, "equal_mean_free_paths": {"r²SCAN": -0.357, "PBEsol": -0.358, "LAK": -0.35, "HSE06": -0.375}, "equal_relaxation_times": {"r²SCAN": -0.452, "PBEsol": -0.453, "LAK": -0.444, "HSE06": -0.472}}, "transverse_magnetoresistance_at_100_T_nm_percent": {"r²SCAN": 0.027, "PBEsol": 0.027, "LAK": 0.027, "HSE06": 0.028}}, "structure_in_r²SCAN": {"conventional_cell": {"lengths_A": [6.5694, 6.5694, 6.5694], "angles_deg": [90.0, 90.0, 90.0]}, "primitive_vectors_A": [[0.0, 3.2847, 3.2847], [3.2847, 0.0, 3.2847], [3.2847, 3.2847, 0.0]], "fractional_sites": [["Sc", 0.0, 0.0, 0.0], ["Pt", 0.25, 0.25, 0.25], ["Pt", 0.75, 0.75, 0.75], ["Sn", 0.5, 0.5, 0.5]]}, "notes_on_the_results": {"doubts": ["Its lattice has imaginary harmonic phonons at 295 K in r²SCAN, PBEsol and RPBE, of up to 6i meV. Whether the real crystal keeps this structure wasn't calculated. In r²SCAN the program warned that its phonons hadn't converged with their meshes.", "In r²SCAN its bands' parts of the mean Hall coefficient for equal paths nearly cancel, so unequal scattering could change even its sign."]}, "run_times": ["r²SCAN relaxation of the crystal, with a search for lower electronic states, in our DFT code (4 atoms): 79 s on 32 vCPUs (Intel Xeon).", "r²SCAN Fermi sheets at 295 K, with their orbits in a magnetic field, in our DFT code (4 atoms): 256 s on 16 vCPUs (AMD EPYC).", "r²SCAN Fermi sheets at 0 K, with their orbits in a magnetic field, in our DFT code, 2 runs (4 atoms): 24 to 38 s each on 16 vCPUs (AMD EPYC).", "PBEsol Fermi sheets at 295 K, with their orbits in a magnetic field, in our DFT code (4 atoms): 411 s on 16 vCPUs (AMD EPYC 9755).", "LAK Fermi sheets at 295 K, with their orbits in a magnetic field, in our DFT code (4 atoms): 142 s on 16 vCPUs (Intel Xeon).", "HSE06 Fermi sheets at 295 K, with their orbits in a magnetic field, in our DFT code (4 atoms): 204 s on 16 vCPUs (Intel Xeon).", "r²SCAN with spin–orbit coupling Fermi sheets at 295 K, with their orbits in a magnetic field, in our DFT code (4 atoms): 80 s on 16 vCPUs (AMD EPYC).", "r²SCAN phonons and their Hall coefficient, in our DFT code (4 atoms): 1,413 s on 32 vCPUs (AMD EPYC).", "PBEsol relaxation of the crystal, with a search for lower electronic states, in our DFT code (4 atoms): 17 s on 32 vCPUs (AMD EPYC).", "PBEsol phonons and their Hall coefficient, in our DFT code (4 atoms): 802 s on 32 vCPUs (Intel Xeon).", "RPBE relaxation of the crystal, with a search for lower electronic states, in our DFT code (4 atoms): 18 s on 32 vCPUs (AMD EPYC).", "RPBE phonons and their Hall coefficient, in our DFT code (4 atoms): 1,264 s on 32 vCPUs (AMD EPYC 9755)."]}